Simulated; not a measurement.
{"formula": "In3(BF4)F2", "space_group": "Cmcm", "property": "Seebeck coefficient against doping and temperature", "of": {"carriers": "holes"}, "method": {"name": "Boltzmann equation at a constant relaxation time, on HSE06's bands with spin–orbit coupling, as our own script fitted them to its levels and r²SCAN's", "program": "The DFT code and BoltzTraP2 26.3.1", "known_error": "In our only tests with gaps over 1 eV in r²SCAN, on three oxides and TiCoSb, whose gaps reach 2.2 eV, it fell short of all 14 measured coefficients, typically by a third."}, "notes": ["BoltzTraP2 interpolated the bands from 321 k-points that symmetry leaves distinct, and misses further points near the edges by about 2 meV.", "Each mass is that of one parabolic band with as many holes and the same conductivity or Seebeck coefficient.", "The values without an axis are for grains of all orientations side by side.", "While one sign of carrier conducts, the coefficient depends on how the relaxation time changes with energy, and not on its length. The second set of values has scattering in proportion to the density of states, which in doped crystals missed measurements by more, nearly always falling short, and sometimes had the wrong sign.", "The highest power factor is sought among the dopings of 10¹⁷ to 10²¹ per cm³ that give the coefficient the carriers' own sign, and leave the Fermi level within 0.5 eV of the gap.", "Doping only moves the Fermi level in the static crystal's bands, which is crude at 10²¹ per cm³. Phonon drag and polarons are left out, and whether the crystal can be so doped or so heated isn't calculated.", "The remaining notes are on the crystal's structure and ground state.", "The gap of a halide in r²SCAN+rVV10 is typically 25 to 35% too narrow, by our tests."], "structure": {"cell": {"a": 8.634, "b": 15.409, "c": 5.598}, "sites": [["In", "4c", 0, 0.0933, 0.25], ["In", "8g", 0.2529, 0.8801, 0.25], ["B", "4c", 0, 0.6374, 0.25], ["F", "8e", 0.1577, 0, 0], ["F", "8f", 0, 0.4159, 0.5444], ["F", "8g", 0.1334, 0.688, 0.25]], "relaxed_in": "r²SCAN+rVV10", "starting_structure": "a calculated one from the Alexandria database"}, "values": {"net_doping_per_cm3": [1e+18, 1e+19, 1e+20, 1e+21], "seebeck_coefficient_microvolt_per_K": {"300 K": [565, 367, 176, 40], "600 K": [638, 440, 244, 77], "900 K": [682, 484, 287, 107]}, "seebeck_coefficient_with_scattering_by_density_of_states_microvolt_per_K": {"300 K": [524, 328, 148, 5], "600 K": [605, 407, 213, 43], "900 K": [647, 449, 253, 76]}, "seebeck_coefficient_by_axis_microvolt_per_K": {"a": {"300 K": [546, 348, 154, 61], "600 K": [618, 420, 225, 96], "900 K": [673, 475, 281, 120]}, "b": {"300 K": [559, 362, 175, 9], "600 K": [626, 428, 231, 25], "900 K": [654, 455, 256, 50]}, "c": {"300 K": [570, 373, 181, 39], "600 K": [644, 446, 250, 77], "900 K": [686, 488, 291, 108]}}, "conductivity_over_relaxation_time_1e18_per_ohm_m_s": {"300 K": [0.031, 0.31, 3.0, 22], "600 K": [0.027, 0.27, 2.7, 21], "900 K": [0.024, 0.24, 2.4, 20]}, "conductivity_over_relaxation_time_by_axis_1e18_per_ohm_m_s": {"a": {"300 K": [0.018, 0.18, 1.6, 7.5], "600 K": [0.013, 0.13, 1.2, 8.4], "900 K": [0.011, 0.11, 1.0, 8.5]}, "b": {"300 K": [0.0069, 0.068, 0.64, 4.3], "600 K": [0.0057, 0.057, 0.55, 3.5], "900 K": [0.0046, 0.046, 0.44, 2.8]}, "c": {"300 K": [0.069, 0.68, 6.7, 55], "600 K": [0.063, 0.63, 6.2, 51], "900 K": [0.057, 0.57, 5.6, 48]}}, "fermi_level_below_the_valence_band_top_eV": {"300 K": [-0.11, -0.05, 0.02, 0.2], "600 K": [-0.27, -0.15, -0.02, 0.19], "900 K": [-0.45, -0.27, -0.08, 0.17]}, "conductivity_mass_in_electron_masses": {"300 K": [0.91, 0.91, 0.94, 1.3], "600 K": [1.0, 1.0, 1.1, 1.3], "900 K": [1.2, 1.2, 1.2, 1.4]}, "seebeck_mass_in_electron_masses": {"300 K": [1.7, 1.7, 1.7, 1.3], "600 K": [1.5, 1.5, 1.5, 1.3], "900 K": [1.4, 1.4, 1.4, 1.3]}, "highest_power_factor_over_relaxation_time_1e10_W_per_m_K2_s": {"300 K": 9.3, "600 K": 18, "900 K": 27}, "doping_at_that_power_factor_per_cm3": {"300 K": 1e+20, "600 K": 3e+20, "900 K": 4e+20}, "seebeck_coefficient_at_that_power_factor_microvolt_per_K": {"300 K": 161, "600 K": 167, "900 K": 171}, "gap_of_these_bands_eV": 2.55}, "ground_state": {"method": "r²SCAN+rVV10", "program": "dft", "energy_above_hull_meV_per_atom": 74, "magnetic_order": "none"}, "notes_on_the_results": {"notes": ["The bands are r²SCAN's, corrected by a fit to HSE06's own levels at 36 k-points. Near the edges the fit misses a point that is left out of it by about 2 meV, on average.", "The bands have a gap of 2.55 eV, against a gap of 2.19 eV in r²SCAN with spin–orbit coupling.", "Within 0.3 eV of their top, the valence bands have maxima at a point near k = (0.62, 0, 0) (2 valleys) and at a point near k = (0.37, 0, 0) (2 valleys, 0.19 eV lower). Here k is in the reciprocal axes of the conventional cell. Valleys with a barrier of under 15 meV between them count as one."]}, "run_times": {"this_property": ["r²SCAN single point, 2 runs (20 atoms): 10 s (24 k-points) and 23 s (120 k-points) on 4 vCPUs (AMD EPYC).", "r²SCAN single point with band energies, 2 runs (20 atoms, 24 k-points): 7 s (bands at 27 k-points) and 12 s (bands at 47 k-points) on 16 vCPUs (AMD EPYC).", "r²SCAN single point with band energies (20 atoms, 24 k-points, bands at 17 k-points): 15 s on 4 vCPUs (AMD EPYC).", "r²SCAN+SOC single point with band energies, 7 runs (20 atoms, 24 k-points): from 22 s (bands at 18 k-points) to 2.1 min (bands at 70 k-points) on 16 vCPUs (Intel Xeon), summing to 7.2 min.", "Gaussian-process model of a hybrid's correction to the bands, 3 runs: 1 s each on 4 vCPUs (AMD EPYC), summing to 3 s.", "HSE06+SOC single point with band energies, 3 runs (20 atoms, 12 k-points, light settings): from 69 s (bands at 9 k-points) to 2.0 min (bands at 12 k-points) on 32 vCPUs (Intel Xeon), summing to 4.9 min.", "BoltzTraP2, band interpolation and Boltzmann transport (20 atoms, 8 bands, 321 irreducible k-points): 4 s on 4 vCPUs (AMD EPYC).", "BoltzTraP2, band interpolation and search for valleys (20 atoms, 8 bands, 321 irreducible k-points): 3 s on 4 vCPUs (AMD EPYC).", "Together these used 4.7 vCPU-hours."]}}